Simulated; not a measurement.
{"material": "amorphous Zr₀.₉Si₀.₁O₁.₂₂N₀.₅₂ on monolayer MoS₂", "family": "amorphous insulators on monolayer channels", "design": {"channel": "MoS2", "host": "Zr", "guest": "Si", "share": 0.1, "nitrogen": 0.3}, "what": "one cell of amorphous Zr₀.₉Si₀.₁O₁.₂₂N₀.₅₂", "formula": "Zr34N20O46Si4", "method": "Quenched from the melt with the learned potential PET-MAD, which also gave the vibrations, and relaxed with its cell in r²SCAN (our DFT code). The gap with vibrations is from one snapshot, so its difference from the gap at rest is noisy. A gap is at Γ. It passes over one filled level for every 20 anions, and up to as many empty ones that are spread over fewer than ten atoms. The optical permittivity is from r²SCAN in VASP.", "check_against_measurements": {"summary": "This method failed its check, against 20 barriers for holes by photoemission on MoS₂ and WS₂ of one or more layers. A change of insulator was 1.31 eV off (root mean square), where 0.5 was allowed and predicting no change gives 1.28. The values were 1.0 eV off, and the worst, one each of TiO₂ and ZnO, 2.5 eV. Three changes of channel on silica were 0.95 eV off, against 0.57. Six conduction edges by internal photoemission were from 0.4 eV too low to 1.4 eV too high. These figures are from before hydrogen was tethered to the anions in the melt. The channel's gap, which the barrier for electrons subtracts, is unchecked, as are the density, the permittivity and the bonds.", "properties": {}}, "caveats": ["By our own rule, a cell is partly crystallised if its cations' strongest Bragg peak is over half a perfect crystal's. Glassy ones have 0.15 to 0.4 of it, and some lie between.", "The hybrid's gaps of these glasses can miss those of real films by about 2 eV either way. Silica's is 9.9 eV against a measured 8.9 (Afanas'ev and Stesmans, 2000)."], "quench_ps": 14.1, "partly_crystallised": false, "density_g_cm3": 5.101, "optical_permittivity_zz": 5.208, "gap_ev": {"r2scan": 3.369, "hse06": 4.21, "dielectric_dependent_pbe0": 4.493, "dielectric_dependent_pbe0_with_vibrations": 4.229}, "cations": {"Si": {"anions_around": 4.0, "median_bond_angstrom": 1.682}, "Zr": {"anions_around": 6.235, "median_bond_angstrom": 2.15}}, "largest_force_left_ev_angstrom": 0.047, "structure_from_learned_potential": {"lattice_angstrom": [[11.148, 0.0, 0.0], [0.0, 11.148, 0.0], [0.0, 0.0, 11.148]], "sites_fractional": [["Zr", 0.5133, 0.1433, 0.6762], ["O", 0.2594, 0.8398, 0.7465], ["O", 0.8333, 0.7845, 0.3382], ["Zr", 0.8277, 0.2925, 0.727], ["Zr", 0.9418, 0.6341, 0.4224], ["N", 0.1557, 0.8742, 0.0663], ["N", 0.7779, 0.9339, 0.7572], ["Zr", 0.7693, 0.314, 0.0221], ["N", 0.4967, 0.3437, 0.3108], ["O", 0.9475, 0.3235, 0.0732], ["O", 0.5567, 0.9934, 0.1615], ["O", 0.1725, 0.6157, 0.1426], ["O", 0.3023, 0.7048, 0.9333], ["N", 0.2008, 0.3502, 0.8783], ["Zr", 0.118, 0.1785, 0.8961], ["Si", 0.0115, 0.9239, 0.0529], ["Zr", 0.3495, 0.5806, 0.0716], ["O", 0.3918, 0.267, 0.6303], ["Zr", 0.1465, 0.7915, 0.8856], ["Zr", 0.6312, 0.4421, 0.3926], ["O", 0.1822, 0.1673, 0.6909], ["Zr", 0.145, 0.478, 0.7627], ["Zr", 0.8515, 0.0467, 0.8757], ["O", 0.3684, 0.6913, 0.2238], ["N", 0.4403, 0.4689, 0.9437], ["O", 0.9231, 0.8837, 0.165], ["O", 0.6997, 0.8042, 0.1472], ["Zr", 0.742, 0.0032, 0.1689], ["N", 0.7191, 0.9713, 0.9857], ["O", 0.9328, 0.5726, 0.2472], ["O", 0.3297, 0.4828, 0.4225], ["O", 0.7425, 0.1942, 0.868], ["Zr", 0.0206, 0.1838, 0.187], ["Zr", 0.9753, 0.9409, 0.3561], ["N", 0.9604, 0.1726, 0.7833], ["Zr", 0.8529, 0.7035, 0.1415], ["N", 0.7224, 0.7483, 0.5352], ["N", 0.7519, 0.4323, 0.8551], ["Zr", 0.5409, 0.1785, 0.237], ["Si", 0.2255, 0.5232, 0.5108], ["O", 0.7495, 0.3146, 0.3773], ["Si", 0.6954, 0.7416, 0.386], ["Zr", 0.2808, 0.0386, 0.0926], ["Zr", 0.0542, 0.4759, 0.1514], ["Zr", 0.6086, 0.5401, 0.9601], ["O", 0.4805, 0.7566, 0.6393], ["Zr", 0.4671, 0.8626, 0.4974], ["N", 0.5681, 0.8135, 0.3523], ["N", 0.2935, 0.844, 0.4498], ["Zr", 0.8872, 0.564, 0.8585], ["Zr", 0.2139, 0.782, 0.2344], ["Zr", 0.5079, 0.8134, 0.1749], ["Zr", 0.0262, 0.0892, 0.624], ["N", 0.2182, 0.2144, 0.4548], ["O", 0.962, 0.5741, 0.0276], ["O", 0.0636, 0.7761, 0.3309], ["O", 0.6808, 0.1964, 0.6203], ["N", 0.8849, 0.0922, 0.2869], ["N", 0.1786, 0.3988, 0.5956], ["O", 0.9559, 0.8348, 0.9467], ["O", 0.1087, 0.5474, 0.4242], ["O", 0.1799, 0.1947, 0.0815], ["N", 0.9849, 0.0694, 0.0186], ["O", 0.23, 0.6247, 0.6153], ["N", 0.9276, 0.2316, 0.5521], ["O", 0.6435, 0.0829, 0.3522], ["O", 0.7667, 0.6552, 0.9875], ["Zr", 0.7821, 0.1529, 0.4469], ["N", 0.575, 0.7041, 0.8412], ["O", 0.6099, 0.4965, 0.5621], ["Zr", 0.2691, 0.04, 0.3969], ["O", 0.8962, 0.4819, 0.4953], ["O", 0.1263, 0.0301, 0.2617], ["O", 0.2971, 0.4069, 0.1349], ["O", 0.4287, 0.1637, 0.0649], ["O", 0.3403, 0.9208, 0.2263], ["O", 0.4392, 0.9115, 0.9904], ["O", 0.6787, 0.4429, 0.0968], ["O", 0.4875, 0.2078, 0.8486], ["O", 0.4337, 0.0404, 0.5284], ["O", 0.973, 0.43, 0.754], ["O", 0.2416, 0.0545, 0.9113], ["Zr", 0.7233, 0.8062, 0.8863], ["Zr", 0.1707, 0.8126, 0.5866], ["O", 0.6985, 0.6034, 0.3318], ["N", 0.8078, 0.6882, 0.7513], ["O", 0.3499, 0.1487, 0.2697], ["N", 0.0723, 0.3372, 0.2821], ["Zr", 0.0273, 0.3599, 0.4608], ["O", 0.5214, 0.6531, 0.0779], ["Zr", 0.5563, 0.0651, 0.9637], ["Zr", 0.8611, 0.8313, 0.6398], ["Zr", 0.6354, 0.6451, 0.6602], ["Si", 0.2515, 0.2589, 0.5953], ["N", 0.6777, 0.178, 0.1076], ["O", 0.516, 0.9836, 0.7803], ["O", 0.0063, 0.7374, 0.5568], ["O", 0.8796, 0.986, 0.512], ["Zr", 0.3651, 0.3112, 0.9605], ["O", 0.1109, 0.9788, 0.4911], ["O", 0.0768, 0.6381, 0.8248], ["Zr", 0.3133, 0.3345, 0.3089], ["Zr", 0.4315, 0.8194, 0.8245], ["O", 0.0378, 0.9141, 0.7093]]}, "structure_after_r2scan": {"lattice_angstrom": [[11.1, -0.16, -0.198], [-0.16, 10.846, -0.099], [-0.198, -0.099, 11.445]], "sites_fractional": [["Zr", 0.5581, 0.1433, 0.6816], ["O", 0.2687, 0.8361, 0.7356], ["O", 0.8323, 0.7761, 0.3559], ["Zr", 0.8104, 0.3045, 0.7459], ["Zr", 0.0429, 0.6189, 0.4326], ["N", 0.1443, 0.8992, 0.0339], ["N", 0.8114, 0.9318, 0.7692], ["Zr", 0.7846, 0.3573, 0.0516], ["N", 0.4871, 0.3703, 0.2594], ["O", 0.965, 0.2957, 0.0565], ["O", 0.5325, 0.9999, 0.1373], ["O", 0.1423, 0.6285, 0.1013], ["O", 0.2981, 0.7123, 0.9229], ["N", 0.1785, 0.3784, 0.8756], ["Zr", 0.0872, 0.226, 0.9303], ["Si", 0.99, 0.8886, 0.0483], ["Zr", 0.3251, 0.5876, 0.058], ["O", 0.4102, 0.2106, 0.6009], ["Zr", 0.1405, 0.805, 0.8639], ["Zr", 0.5932, 0.4452, 0.3972], ["O", 0.1685, 0.1895, 0.6572], ["Zr", 0.119, 0.4718, 0.7331], ["Zr", 0.8262, 0.061, 0.8917], ["O", 0.3366, 0.6979, 0.2095], ["N", 0.4333, 0.465, 0.9656], ["O", 0.962, 0.8067, 0.1655], ["O", 0.6941, 0.8104, 0.1756], ["Zr", 0.7336, 0.9987, 0.1631], ["N", 0.6877, 0.9582, 0.9753], ["O", 0.9589, 0.5753, 0.2774], ["O", 0.4015, 0.4845, 0.4368], ["O", 0.6944, 0.173, 0.8295], ["Zr", 0.9981, 0.1492, 0.1967], ["Zr", 0.9664, 0.9203, 0.3787], ["N", 0.9473, 0.1807, 0.8017], ["Zr", 0.8121, 0.6575, 0.1816], ["N", 0.7006, 0.7577, 0.549], ["N", 0.7468, 0.4267, 0.8895], ["Zr", 0.5522, 0.1961, 0.2219], ["Si", 0.2784, 0.5157, 0.5001], ["O", 0.6817, 0.29, 0.3774], ["Si", 0.6959, 0.7366, 0.4018], ["Zr", 0.2909, 0.0504, 0.0775], ["Zr", 0.0561, 0.4591, 0.164], ["Zr", 0.5944, 0.5558, 0.9757], ["O", 0.4734, 0.7469, 0.6435], ["Zr", 0.5124, 0.873, 0.5204], ["N", 0.5587, 0.7965, 0.3638], ["N", 0.337, 0.9254, 0.4893], ["Zr", 0.8955, 0.5807, 0.8804], ["Zr", 0.1773, 0.7898, 0.1944], ["Zr", 0.4919, 0.8193, 0.1972], ["Zr", 0.01, 0.0883, 0.6425], ["N", 0.229, 0.2328, 0.4371], ["O", 0.9205, 0.5232, 0.059], ["O", 0.1192, 0.7821, 0.3602], ["O", 0.6979, 0.2428, 0.6143], ["N", 0.8703, 0.0577, 0.3021], ["N", 0.2497, 0.413, 0.6081], ["O", 0.9536, 0.7987, 0.9322], ["O", 0.1815, 0.4892, 0.3831], ["O", 0.156, 0.1712, 0.1052], ["N", 0.9204, 0.0261, 0.055], ["O", 0.2254, 0.6484, 0.5425], ["N", 0.9269, 0.2157, 0.5387], ["O", 0.6445, 0.0658, 0.3147], ["O", 0.7685, 0.6732, 0.9994], ["Zr", 0.756, 0.1315, 0.4552], ["N", 0.571, 0.6922, 0.8444], ["O", 0.6136, 0.4848, 0.5727], ["Zr", 0.2574, 0.0457, 0.3759], ["O", 0.0125, 0.4841, 0.5463], ["O", 0.1031, 0.0084, 0.2725], ["O", 0.2425, 0.4237, 0.1465], ["O", 0.4277, 0.1917, 0.0515], ["O", 0.3178, 0.925, 0.2178], ["O", 0.3981, 0.9494, 0.9556], ["O", 0.6997, 0.4963, 0.1288], ["O", 0.4742, 0.2127, 0.8287], ["O", 0.6121, 0.0325, 0.5427], ["O", 0.9445, 0.4381, 0.7653], ["O", 0.2365, 0.1331, 0.9112], ["Zr", 0.7264, 0.8034, 0.8828], ["Zr", 0.1911, 0.8424, 0.5734], ["O", 0.6956, 0.5955, 0.3413], ["N", 0.8008, 0.6721, 0.7526], ["O", 0.3576, 0.1565, 0.2604], ["N", 0.0141, 0.3191, 0.2846], ["Zr", 0.0525, 0.321, 0.4581], ["O", 0.5039, 0.6736, 0.0797], ["Zr", 0.5466, 0.0761, 0.9522], ["Zr", 0.8644, 0.8152, 0.6449], ["Zr", 0.6248, 0.6366, 0.6658], ["Si", 0.2745, 0.2576, 0.5815], ["N", 0.6872, 0.1945, 0.0935], ["O", 0.5264, 0.9767, 0.7701], ["O", 0.0067, 0.7576, 0.5426], ["O", 0.8736, 0.9745, 0.5298], ["Zr", 0.3572, 0.3002, 0.9187], ["O", 0.1075, 0.9947, 0.4984], ["O", 0.0755, 0.6335, 0.8122], ["Zr", 0.3154, 0.346, 0.2932], ["Zr", 0.4301, 0.8179, 0.821], ["O", 0.0585, 0.9056, 0.7164]]}, "run_times": ["r²SCAN and HSE06 on the channel in our DFT code, 2 runs (3 to 12 atoms): 8 to 30 s each on 16 vCPUs (AMD EPYC, Intel Xeon).", "melt, quench and vibrations of the glass with PET-MAD, 6 runs (104 atoms): 946 to 2,155 s each on 4 vCPUs (AMD EPYC, Intel Xeon).", "r²SCAN relaxation of the glass in our DFT code, 6 runs (104 atoms): 159 to 1,494 s each on 16 vCPUs (AMD EPYC, Intel Xeon).", "levels of the glass in our DFT code, once with HSE06 and twice with dielectric-dependent PBE0, 6 runs (104 atoms): 212 to 431 s each on 16 vCPUs (AMD EPYC).", "melt and quench of the film with PET-MAD, 16 runs (121 atoms): 1,319 to 2,194 s each on 4 vCPUs (AMD EPYC, Intel Xeon).", "relaxation of the sheet on the film with PET-MAD and D3, 16 runs (157 atoms): 412 to 979 s each on 4 vCPUs (AMD EPYC).", "r²SCAN+rVV10 relaxation of the stack in our DFT code, 16 runs (157 atoms): 68 to 267 s each on 16 vCPUs (AMD EPYC, Intel Xeon)."]}